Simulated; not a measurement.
{"formula": "CaGa2O4", "space_group": "P2_1/c", "property": "point defect", "of": {"defect": "La on Ca's site", "site": ["Ca", "4e", -0.0009, 0.2127, 0.1297]}, "method": {"name": "r²SCAN supercell at one k-point, searched from several starting structures in PBEsol, corrected for its size, and set against HSE06's band edges", "program": "VASP 6.6.1, with our DFT code for the band edges and the permittivity, and pydefect 0.10.1 for the correction", "known_error": "Twenty donors' levels were 0.15 eV from measured ones on average, but the seven deeper than 0.1 eV were 0.4 off and the worst 1.4; formation energies were 0.5 eV off for Schottky and Frenkel pairs, nearly all in halides, and a like calculation of neutral oxygen vacancies was 0.8 eV off."}, "notes": ["Charges from +1 to −1 were calculated, in a supercell of 112 atoms whose images lie 11.9 Å apart. There, at one mean-value k-point, away from Γ, VASP relaxed eleven defect structures with PBEsol, and then, with r²SCAN, the best at each charge that the defect held. A relaxation stops, often at its first step in the second functional, once it is predicted to gain under 4 meV more in the first or 8 meV in the second, and that gain is counted. One that runs out of steps may have up to 50 meV left. The size correction (after Kumagai and Oba) uses a static permittivity of 9.2 to 11.5 by axis. Of two sites it is on the one that is lowest at a charge of +1, by 0.03 eV in PBEsol. Its other charges were started only there, and on another site its levels may differ.", "The remaining notes are on the crystal's structure and ground state.", "The gap in r²SCAN is typically 20 to 30% too narrow, by our tests."], "caution": "Some of these results are doubtful; see the notes after them.", "structure": {"cell": {"a": 7.967, "b": 8.807, "c": 10.588, "beta": 94.86}, "sites": [["Ca", "4e", -0.0009, 0.2127, 0.1297], ["Ca", "4e", 0.4615, 0.236, 0.1468], ["Ga", "4e", 0.1749, 0.554, 0.1392], ["Ga", "4e", 0.2356, 0.059, 0.3698], ["Ga", "4e", 0.2898, 0.6096, 0.6177], ["Ga", "4e", 0.3011, 0.0951, 0.8907], ["O", "4e", 0.029, 0.5285, 0.825], ["O", "4e", 0.1362, 0.7426, 0.0702], ["O", "4e", 0.2085, 0.0703, 0.044], ["O", "4e", 0.2317, 0.2454, 0.2856], ["O", "4e", 0.2753, 0.0848, 0.5411], ["O", "4e", 0.2752, 0.587, 0.303], ["O", "4e", 0.3723, 0.5633, 0.7819], ["O", "4e", 0.4871, 0.6639, 0.5525]], "relaxed_in": "r²SCAN", "starting_structure": "a measured one from the Crystallography Open Database"}, "values": {"host_band_gap_eV": 4.88, "stable_charges": [1, 0], "transition_levels": [{"charges": "+1/0", "above_valence_band_eV": 4.83, "below_conduction_band_eV": 0.05, "kind": "shallow donor"}], "formation_energy_with_fermi_level_at_valence_band_top_eV": {"+1": -3.43, "0": 1.4}, "formation_energy_with_fermi_level_in_mid_gap_eV": -0.99, "growth_for_these_energies": {"favours_the_defect": "most", "chemical_potentials_from_elements_at_0_K_eV": {"La": -4.55, "Ca": -3.33}, "in_equilibrium_with": ["solid CaGa₄O₇ from the Materials Project", "solid Ca₃Ga₄O₉ from the Materials Project", "solid GaO from our own calculations", "solid CaLaGa₃O₇ (structure by analogy)"]}}, "ground_state": {"method": "r²SCAN", "program": "our DFT code", "energy_above_hull_meV_per_atom": 1, "magnetic_order": "none"}, "notes_on_the_results": {"notes": ["Aligned by the mean electrostatic potential, HSE06's valence-band top lies 0.77 eV below r²SCAN's, and its conduction-band bottom 0.35 eV above r²SCAN's, whose gap is 3.76 eV with the supercell's settings. Unless it is said below, a deep level stays put while those edges move, so its depth changes by that edge's shift.", "The level (+1/0) is shallow: no deeper state of its electron was found by a search that began in PBEsol, and a hydrogen-like model with a calculated band mass of 0.38 free-electron masses binds it by roughly 0.047 eV.", "At a charge of +1, it has 6 O at 2.39 to 2.77 Å, where Ca had 6 O at 2.33 to 2.96 Å.", "These energies put the crystal 1 meV per atom above its competing phases of other formulas, which is within the functional's error, so it is taken as level with them, which narrows the chemical potentials' range or fixes them.", "Where La has a partly filled d or f shell, its levels are less sure, since r²SCAN misplaces such a shell. At a charge of −1 the extra electrons spread widely from each of the search's usual starting structures that settled in PBEsol, whose conduction band lies too low. So four distorted starting structures were relaxed again at a k-point where that band lies 0.54 eV higher. None gave a settled structure with those electrons localised in the gap. A DX centre isn't ruled out.", "O₂ is taken as no richer than at 1000 K and 1 bar, and all else is at 0 K. With the Fermi level less than 3.43 eV above the valence-band top its energy is below zero, so it would form until it had pushed the Fermi level back.", "Only the nearest neighbours are listed, so longer bonds may be left out. HSE06 often makes so wide a gap too narrow, by a few tenths of an eV or, in the widest, by over 2 eV, so levels may lie further from one edge or both than is given, and one just inside the true gap may be missed. The edges' error also passes into the formation energies of charged states, and of those with a shallow or localised carrier.", "Another form of this crystal is 3 meV per atom lower, so this one may be unstable to a distortion that this supercell can't hold."]}, "run_times": {"this_property": ["Our DFT code, r²SCAN single point (56 atoms, 18 k-points): 14 s on 16 vCPUs (AMD EPYC).", "Our DFT code, HSE06 single point (56 atoms, 8 k-points): 2.6 min on 32 vCPUs (AMD EPYC).", "Our DFT code, r²SCAN single point with band energies (56 atoms, 36 k-points, bands at 4 k-points): 22 s on 16 vCPUs (AMD EPYC).", "Our DFT code, r²SCAN DFPT Γ-point phonons, permittivity and Born charges with their ground state (56 atoms, 18 k-points, further k-points of its own for the field's response): 12 min on 16 vCPUs (AMD EPYC).", "pydefect, finite-size charge corrections, 11 runs: 2 to 3 s each on 4 vCPUs (AMD EPYC), summing to 30 s.", "Its runs, timed or not, include those on the perfect crystal, and any on an element, but not those behind its hull of competing phases."]}}